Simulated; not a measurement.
{"formula": "AgCu3S3", "space_group": "R-3", "property": "plasma frequency and Fermi velocity", "method": {"name": "r²SCAN", "program": "The DFT code and BoltzTraP2 26.3.1", "known_error": "In our tests on 28 metals, its plasma frequencies missed the measured ones by 13% in the median and were mostly too high, most of all in the magnets Fe and FeSn, at 1.7 and 2.6 times the measured."}, "notes": ["BoltzTraP2 interpolated the bands from 1074 irreducible k-points. The sums over the Fermi surface are at 300 K, without spin–orbit coupling. The plasma frequency is Drude's, unscreened. All electrons are taken to have one mean free path λ, which isn't calculated. Correlations that make electrons heavier are left out."], "structure": {"cell": {"a": 6.521, "c": 19.463}, "sites": [["Ag", "6c", 0, 0, 0.1656], ["Cu", "18f", 0.0011, 0.3351, 0.7084], ["S", "18f", 0.0015, 0.3324, 0.2536]], "relaxed_in": "r²SCAN", "starting_structure": "a calculated one from the Alexandria database"}, "values": {"plasma_frequency_eV": 2.71, "rms_fermi_velocity_1e5_m_per_s": 2.55, "resistivity_times_mean_free_path_1e-16_ohm_m2": 19.3, "lowest_plasma_frequency_eV": 2.11, "highest_plasma_frequency_eV": 2.96, "resistivity_times_mean_free_path_along_best_axis_1e-16_ohm_m2": 17.0, "resistivity_times_mean_free_path_along_worst_axis_1e-16_ohm_m2": 26.5}, "ground_state": {"method": "r²SCAN", "program": "dft", "energy_above_hull_meV_per_atom": 66, "magnetic_order": "none"}, "notes_on_the_results": {"notes": ["The plasma frequency is 2.96 eV in the ab plane and 2.11 along c, with a root mean square of 2.71. On their own k-mesh, these sums have 0.73 states per eV and atom at the Fermi level.", "The resistivity times λ is 17.0 × 10⁻¹⁶ Ω m² in the ab plane and 26.5 along c, with a harmonic mean of 19.3."]}, "run_times": {"this_property": ["r²SCAN single point with band energies, 8 runs (14 atoms, 200 k-points): from 7 s (bands at 60 k-points) to 68 s (bands at 320 k-points) on 16 vCPUs, summing to 4.8 min.", "BoltzTraP2, band interpolation and Boltzmann transport, 4 runs (14 atoms, 6 bands): from 3 s (60 irreducible k-points) to 8 s (1,074 irreducible k-points) on 4 vCPUs (Intel Xeon), summing to 17 s.", "Together these used 79 vCPU-minutes."]}}